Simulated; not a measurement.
{"formula": "SbSeF", "space_group": "P3m1", "property": "electric field gradients and quadrupole couplings", "method": {"name": "r²SCAN+rVV10", "program": "dft", "known_error": "In our tests on 74 crystals, 83 quadrupole couplings of various elements lay typically 10% from the measured ones, and within 25% four times in five, though small ones can be far off."}, "notes": ["The gradients are for atoms at rest. Vzz is the tensor's principal value of largest size. A coupling is the size of eQVzz/h, for the isotope's tabulated quadrupole moment Q (Stone, IAEA, INDC(NDS)-0833, 2021).", "Spin–orbit coupling is left out, which can move the gradients at and beside Sb. In our tests it moved some heavy elements' by next to nothing, and Bi's in Bi₂Se₃ by over half.", "The remaining notes are on the crystal's structure and ground state.", "With spin–orbit coupling a gap in r²SCAN+rVV10 is usually too narrow, so it needn't be nearer the real one than the gap without."], "caution": "The crystal's structure or ground state is in some doubt; see the notes after the results.", "values": {"sites": {"Sb": {"Vzz_1e21_V_per_m2": -14.8, "asymmetry": 0.0, "Vzz_axis": "along c", "isotope": "121Sb", "quadrupole_coupling_size_MHz": 195, "highest_NQR_line_MHz": 58.5}, "Se": {"Vzz_1e21_V_per_m2": -9.8, "asymmetry": 0.0}, "F": {"Vzz_1e21_V_per_m2": -4.2, "asymmetry": 0.0}}}, "structure": {"cell": {"a": 3.95, "c": 4.698}, "sites": [["Sb", "1a", 0, 0, 0], ["Se", "1b", "1/3", "2/3", 0.3323], ["F", "1c", "2/3", "1/3", 0.8361]], "relaxed_in": "r²SCAN+rVV10", "starting_structure": "a calculated one from the Alexandria database"}, "ground_state": {"method": "r²SCAN+rVV10", "program": "dft", "energy_above_hull_meV_per_atom": 105, "magnetic_order": "none"}, "notes_on_the_results": {"notes": ["By Löwdin's projections, Sb's p orbital along the axis of Vzz holds 0.80 electrons, and the two across it 0.65 each on average. These counts move charge from anions to cations, so they compare only between sites with like neighbours, and to about 0.03 electron. In our tests an imbalance of under 0.2 electron followed the gradient poorly.", "The remaining notes are on the crystal's structure and ground state.", "At its size, the gap in r²SCAN+rVV10 is typically 20 to 40% too narrow, by our tests, and can be under half the real one."]}, "run_times": {"this_property": ["r²SCAN+rVV10 single point with electric field gradients (3 atoms, 800 k-points): 9 s on 4 vCPUs (AMD EPYC).", "r²SCAN+rVV10 single point (3 atoms, 800 k-points): 11 s on 4 vCPUs (AMD EPYC).", "Together these used 80 vCPU-seconds."]}}